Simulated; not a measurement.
{"formula": "CsFeP4O12", "space_group": "P2_1", "property": "altermagnetism and spin splitting", "method": {"name": "r²SCAN+U (U = 2.5 eV on Fe)", "program": "dft", "known_error": "Its classing of a given order agreed with a second analysis for all 137 antiferromagnets in our tests, so it is as sure as the calculated order and structure."}, "notes": ["In the calculated order, spins are opposed in all of the Fe–Fe pairs at 5.20 Å and in none at 6.75 Å. The real crystal's pattern can be another.", "The remaining notes are on the crystal's structure and ground state.", "In our tests on oxides, the gap in r²SCAN with a U missed measured ones by 0.5 eV on average, and was about as often too wide as too narrow.", "r²SCAN+U can choose the wrong magnetic order, or give one to a crystal that really has none."], "values": {"is_altermagnet": false, "largest_spin_moment_within_a_sphere_μB": 4.08, "best_other_order_less_best_altermagnet_meV_per_magnetic_atom": -2.7}, "structure": {"cell": {"a": 5.204, "b": 13.498, "c": 7.534, "beta": 100.91}, "sites": [["Cs", "2a", 0.1005, -0.0027, 0.3335], ["Fe", "2a", 0.0038, 0.7302, 0.0153], ["P", "2a", 0.2887, 0.3153, 0.3587], ["P", "2a", 0.3728, 0.6759, 0.4043], ["P", "2a", 0.4755, 0.093, 0.9246], ["P", "2a", 0.481, 0.8672, 0.9441], ["O", "2a", 0.1374, 0.7168, 0.2786], ["O", "2a", 0.136, 0.2338, 0.2485], ["O", "2a", 0.1602, 0.4078, 0.3936], ["O", "2a", 0.2113, 0.1048, 0.9719], ["O", "2a", 0.2209, 0.856, 0.9983], ["O", "2a", 0.2912, 0.3155, 0.9404], ["O", "2a", 0.3032, 0.6509, 0.9683], ["O", "2a", 0.3474, 0.6179, 0.5642], ["O", "2a", 0.4375, 0.2701, 0.5453], ["O", "2a", 0.4367, 0.4809, 0.0455], ["O", "2a", 0.4557, 0.1114, 0.7149], ["O", "2a", 0.4606, 0.8393, 0.7385]], "relaxed_in": "r²SCAN+U (U = 2.5 eV on Fe)", "starting_structure": "a guess, made by putting other elements into another crystal's structure, and relaxing or resizing it with learned potentials"}, "ground_state": {"method": "r²SCAN+U", "program": "dft", "energy_above_hull_meV_per_atom": 0, "magnetic_order": "antiferromagnetic"}, "notes_on_the_results": {"notes": ["It isn't an altermagnet, since a translation takes one spin's atoms to the other's, which makes the two spins' bands the same at every k-point. Of the orders that were searched, the best altermagnet lies 2.7 meV per Fe higher. That compares the best order of each sort on the structure and k-points of the search's rougher runs, and so leaves out what each gains by relaxing."]}}